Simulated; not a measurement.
{"formula": "Co3NiAlGe3", "space_group": "R3", "property": "optical response and colour of a metal", "method": {"name": "r²SCAN", "program": "dft", "known_error": "In our tests on 21 metals, its reflectance near 633 nm missed the measured one by 4 percentage points in the median, but by 19 to 28 in copper, TiN and AuAl₂, and in an earlier test by 38 in VN."}, "notes": ["The spectrum is that of independent particles, without local fields or spin–orbit coupling. The free electrons' damping isn't calculated, but taken as 0.1 eV. The transitions between bands are smeared by 0.1 eV, and their lifetimes, which would smooth peaks and dips, are left out.", "A reflectance is a flat surface's at normal incidence, and the colour is that of its mirror reflection in daylight. They and ε are means over polarisations. The film is free-standing and has that mean ε, and the sunlight is AM1.5G. The sphere is far smaller than the wavelength, and a value for a range is a mean over photon energy.", "The remaining notes are on the crystal's structure and ground state.", "r²SCAN puts the magnetic metals Cr, Fe and Co too low in energy beside many of their compounds, so one that has been made can seem unstable, most of all where that element is among its competing phases."], "caution": "Some of these results are doubtful; see the notes after them.", "values": {"unscreened_plasma_energy_of_free_electrons_eV": null, "polarisation_of_plasmon_and_onset": "none, as they are those of the mean ε", "lowest_plasmon_eV": null, "interband_onset_eV": null, "reflectance_percent": {"450 nm": 41, "550 nm": 47, "633 nm": 54, "650 nm": 53}, "permittivity_at_633_nm": {"ε1": 8.6, "ε2": 25}, "interband_ε2": {"0.5 eV": 41, "0.75 eV": 41, "1 eV": 25, "1.25 eV": 18, "1.5 eV": 24, "2 eV": 25, "3 eV": 12, "5 eV": 15}, "colour_CIELAB": {"L*": 75, "a*": 2, "b*": 9, "C*": 9}, "sunlight_absorbed_by_an_opaque_piece_percent": 50, "daylight_through_a_10_nm_film_percent": 24, "width_of_hyperbolic_range_eV": 0.0, "absorption_of_a_small_sphere_in_water_um2_per_um3": {"400 to 700 nm": 12, "700 to 1350 nm": 3.9}, "mean_interband_ε2_from_800_to_2500_nm": 29}, "structure": {"cell": {"a": 6.422, "c": 8.037}, "sites": [["Co", "9b", 0.0154, 0.2619, 0], ["Ni", "3a", 0, 0, 0.53], ["Al", "3a", 0, 0, 0.2245], ["Ge", "9b", 0.0952, 0.709, 0.4383]], "relaxed_in": "r²SCAN", "starting_structure": "a calculated one, made by putting other elements into a structure from the Materials Project or the Crystallography Open Database and relaxing it with the learned potential PET-OMat"}, "ground_state": {"method": "r²SCAN", "program": "dft", "energy_above_hull_meV_per_atom": 65, "magnetic_order": "none"}, "notes_on_the_results": {"notes": ["In this method it is a semimetal, whose few free carriers depend on how the Fermi level is smeared. Their plasma energy comes out about 1.1 eV (1.2 across c and 0.8 along c), which is too rough to count as a value, and the plasmon gets none either.", "Up to 8 eV, the mean ε₂ of the transitions between bands has local peaks of 44 at 0.6 eV, 26 at 1.6 eV and 17 at 5.8 eV. It is already over 1 at 0.3 eV, the lowest energy that is looked at, so no onset is given.", "At 633 nm, depending on the polarisation, it reflects 55% across c and 52% along c, a contrast of 3 points.", "The absorption of a small sphere of it in water has no strong, clear peak between 0.5 and 5 eV, but rises to 29 μm² per μm³ by 5 eV. The sphere's plasmon needs ε₁ near −3.5 and a small ε₂.", "From 5.74 eV to 5.81 eV, ε₁ is negative for one polarisation and positive for another. But to count as hyperbolic it has to be larger in size than ε₂ in both, and no such range is 0.05 eV wide. Within that stretch it comes nearest at 5.76 eV, where ε is 0.59 + 16i across c and −0.99 + 20i along c."]}, "run_times": {"this_property": ["r²SCAN single point with independent-particle optics (8 atoms, 686 k-points, 110 bands, k·p interpolation between the k-points): 2.6 min on 4 vCPUs (AMD EPYC)."]}}